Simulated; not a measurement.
{"formula": "CuAlO2", "space_group": "R-3m", "property": "point defect", "of": {"defect": "interstitial H"}, "method": {"name": "HSE06 supercell at one k-point, with the atoms held where r²SCAN left them after a search in PBEsol, and corrected for its size", "program": "VASP 6.6.1, with our DFT code for the band gap and the permittivities, and pydefect 0.10.1 for the correction", "known_error": "Hydrogen's levels were 0.09 eV from measured ones on average in eight semiconductors, though in wide gaps it came out deep where a shallow state is also seen."}, "notes": ["Charges from +1 to −1 were calculated, in a supercell of 80 atoms whose images lie 9.9 Å apart. There, at one mean-value k-point, away from Γ, VASP relaxed eleven defect structures with PBEsol, and then, with r²SCAN, the best at each charge that the defect held. A relaxation stops, often at its first step in the second functional, once it is predicted to gain under 4 meV more in the first or 8 meV in the second, and that gain is counted. One that runs out of steps may have up to 50 meV left. The size correction (after Kumagai and Oba) uses a static permittivity of 6.7 to 10.2 by axis.", "Only its likeliest places were calculated, so a lower one may have been missed. Only the nearest neighbours are listed, so longer bonds may be left out.", "The remaining notes are on the crystal's structure and ground state.", "r²SCAN puts Cu's and Ag's filled d levels too high, so such a compound's gap is typically 0.8 to 1.5 eV too narrow, and can close."], "caution": "Some of these results are doubtful; see the notes after them.", "structure": {"cell": {"a": 2.845, "c": 16.943}, "sites": [["Cu", "3a", 0, 0, 0], ["Al", "3b", 0, 0, 0.5], ["O", "6c", 0, 0, 0.1098]], "relaxed_in": "r²SCAN", "starting_structure": "a calculated one from the Materials Project"}, "values": {"host_band_gap_eV": 3.48, "stable_charges": [1, 0, -1], "transition_levels": [{"charges": "+1/0", "above_valence_band_eV": 0.74, "below_conduction_band_eV": 2.74}, {"charges": "0/-1", "above_valence_band_eV": 2.27, "below_conduction_band_eV": 1.22}]}, "ground_state": {"method": "r²SCAN", "program": "our DFT code", "energy_above_hull_meV_per_atom": 0, "magnetic_order": "none"}, "notes_on_the_results": {"notes": ["VASP then ran HSE06 on three of the defect's structures and on the perfect cell, with the atoms held. Those are the states that were stable in r²SCAN or might become so, and the hybrid hasn't tested any other charge. The valence-band top is the perfect cell's highest level, moved by r²SCAN's step from its k-point to the true top, and the gap of 3.5 eV is HSE06's by our DFT code.", "As the Fermi level rises through the gap, the defect's charge goes from +1 to 0, then −1. (+1/0) lies 0.74 eV above the valence-band top and 2.74 eV below the conduction-band bottom. (0/−1) lies 2.27 eV above the valence-band top and 1.22 eV below the conduction-band bottom.", "Counting from the valence-band top, the study from r²SCAN's energies, in the same gap, has (+1/0) at 1.24 eV; (0/−1) at 2.46 eV.", "At a charge of +1, it has 3 Cu at 1.68 Å. At a charge of 0, with one unpaired electron and 76% of the atoms' spin on three Cu and one H, it has 3 Cu at 1.67 Å. At a charge of −1, it has 3 Cu at 1.67 Å.", "HSE06 often makes so wide a gap too narrow, by a few tenths of an eV or, in the widest, by over 2 eV, so levels may lie further from one edge or both than is given, and one just inside the true gap may be missed."]}, "run_times": {"this_property": ["Our DFT code, r²SCAN single point (4 atoms, 256 k-points): 4 s on 4 vCPUs (Intel Xeon).", "Our DFT code, HSE06 single point with band energies (4 atoms, 256 k-points, bands at 5 k-points): 23 s on 16 vCPUs (AMD EPYC).", "Our DFT code, r²SCAN single point with band energies (4 atoms, 500 k-points, bands at 4 k-points): 5 s on 4 vCPUs (AMD EPYC).", "Our DFT code, r²SCAN DFPT Γ-point phonons, permittivity and Born charges with their ground state (4 atoms, 400 k-points, further k-points of its own for the field's response): 13 s on 4 vCPUs (AMD EPYC).", "pydefect, finite-size charge corrections, 13 runs: 2 to 4 s each on 4 vCPUs, summing to 35 s.", "Its runs, timed or not, include those on the perfect crystal, and the semilocal search for the defect's structures."]}}